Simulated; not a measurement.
{"formula": "Li5TlO4", "space_group": "P4_2/nmc", "property": "point defect", "of": {"defect": "interstitial Li"}, "method": {"name": "r²SCAN supercell at one k-point, searched from several starting structures in PBEsol, corrected for its size, and set against HSE06's band edges", "program": "VASP 6.6.1, with our DFT code for the band edges and the permittivity, and pydefect 0.10.1 for the correction"}, "notes": ["Charges from +1 to −1 were calculated, in a supercell of 160 atoms whose images lie 9.4 Å apart. There, at one mean-value k-point, away from Γ, VASP relaxed six defect structures with PBEsol, and then, with r²SCAN, the best at each charge that the defect held. A relaxation stops, often at its first step in the second functional, once it is predicted to gain under 4 meV more in the first or 8 meV in the second, and that gain is counted. One that runs out of steps may have up to 50 meV left. The size correction (after Kumagai and Oba) uses a static permittivity of 9.1 to 12.4 by axis.", "Only its likeliest places were calculated, so a lower one may have been missed. Only the nearest neighbours are listed, so longer bonds may be left out. In such a compound of Tl, HSE06's gap may be too wide as well as too narrow, and the levels' depths err with it. The edges' error also passes into the formation energies of charged states, and of those with a shallow or localised carrier.", "The remaining notes are on the crystal's structure and ground state.", "The gap in r²SCAN is typically 20 to 30% too narrow, by our tests."], "caution": "Some of these results are doubtful; see the notes after them.", "structure": {"origin_choice": 2, "cell": {"a": 13.197, "c": 4.707}, "sites": [["Li", "2a", 0.75, 0.25, 0.75], ["Li", "2b", 0.75, 0.25, 0.25], ["Li", "4d", 0.25, 0.25, 0.1543], ["Li", "8f", -0.0113, 0.0113, 0.25], ["Li", "8f", 0.1204, 0.8796, 0.25], ["Li", "16h", 0.11, 0.1413, 0.6849], ["Tl", "8g", 0.25, 0.5231, 0.7113], ["O", "8g", 0.25, 0.1338, 0.9117], ["O", "8g", 0.25, 0.6359, 0.0238], ["O", "16h", 0.0101, 0.1143, 0.9699]], "relaxed_in": "r²SCAN", "starting_structure": "a measured one from the Crystallography Open Database"}, "values": {"host_band_gap_eV": 3.3, "stable_charges": [1, 0], "further_charges_may_be_stable": true, "transition_levels": [{"charges": "+1/0", "above_valence_band_eV": null, "below_conduction_band_eV": null}], "formation_energy_with_fermi_level_at_valence_band_top_eV": {"+1": -1.72, "0": null}, "formation_energy_with_fermi_level_in_mid_gap_eV": -0.06, "growth_for_these_energies": {"favours_the_defect": "most", "chemical_potentials_from_elements_at_0_K_eV": {"Li": -2.3}, "in_equilibrium_with": ["solid Li₂O from the Materials Project", "solid Tl₂O from the Materials Project"]}, "opposite_growth": {"chemical_potentials_from_elements_at_0_K_eV": {"Li": -2.47}, "in_equilibrium_with": ["O₂ gas at 1000 K and 1 bar", "solid Tl₂O from the Materials Project"], "adds_to_formation_energy_eV": 0.17}, "unpaired_electrons": {"+1": 0, "0": 1}}, "ground_state": {"method": "r²SCAN", "program": "our DFT code", "energy_above_hull_meV_per_atom": 0, "magnetic_order": "none"}, "notes_on_the_results": {"notes": ["Aligned by the mean electrostatic potential, HSE06's valence-band top lies 0.77 eV below r²SCAN's, and its conduction-band bottom 0.30 eV above r²SCAN's, whose gap is 2.24 eV with the supercell's settings. These values leave out spin–orbit coupling, which hardly changes the ground state's gap. Unless it is said below, a deep level stays put while those edges move, so its depth changes by that edge's shift.", "It isn't known whether the defect can turn negative.", "At a charge of +1, it has 4 O at 1.90 to 2.06 Å and 2 Li at 2.25 Å. At a charge of 0 the defect has the localised electron. 31% of its orbital is on one Tl, with 46% in all on three O nearby. The Tl's 4 bonds to O, of 2.12 to 2.42 Å, lengthen by between 0.11 and 0.16 Å.", "From its element at 0 K, whatever else that would form, it costs 2.30 eV less.", "The following capture's numbers are only for information, and aren't settled, since the energy of one of its two charges isn't. At a charge of 0 the defect can capture a hole from the valence-band top, which frees 2.71 eV. The atoms then move, by 2.1 amu^½ Å in mass-weighted distance, and give 0.94 eV to phonons, so the emission peaks at 1.77 eV. Of that relaxation, 0.27 eV is the correction for the cell's size, mostly for the ions' polarisation beyond it. The motion and its forces are only those within the cell. By the forces that set off that motion, the phonons' mean energy is 64 meV, and so the Huang–Rhys factor is 15. That makes the band 0.58 eV wide at half its height in the cold, and 0.63 eV at 300 K. The two states' parabolas cross 0.84 eV up, which is the classical barrier to capture without light. Any error in HSE06's gap passes into these energies.", "At a charge of 0 the electron is loosely trapped. In our tests such ones came out up to 1.1 eV deeper than in HSE06, so that charge's energy and levels aren't settled.", "These numbers aren't settled, and are only for information. With the Fermi level at the valence-band top, the formation energy came out at 0.99 eV at a charge of 0. A localised carrier's energy is from an orbital of the distorted cell without it, and moves with its band edge from r²SCAN to HSE06. Counted from the valence-band top, the runs put the level (+1/0) at 2.71 eV.", "O₂ is taken as no richer than at 1000 K and 1 bar, and all else is at 0 K. With the Fermi level less than 1.72 eV above the valence-band top its energy is below zero, so it would form until it had pushed the Fermi level back."], "on_the_method": {"known_error": "This sort of defect wasn't checked systematically, but donors' levels deeper than 0.1 eV were 0.4 eV from measured ones on average, and anion vacancies' 0.6 eV; formation energies were 0.5 eV off for Schottky and Frenkel pairs, nearly all in halides, and a like calculation of neutral oxygen vacancies was 0.8 eV off."}}, "run_times": {"this_property": ["Our DFT code, HSE06 single point with band energies (80 atoms, 12 k-points, bands at 2 k-points): 6.7 min on 32 vCPUs (Intel Xeon).", "Our DFT code, r²SCAN single point with band energies (80 atoms, 32 k-points, bands at 4 k-points): 31 s on 16 vCPUs (Intel Xeon).", "Our DFT code, r²SCAN DFPT Γ-point phonons, permittivity and Born charges with their ground state (80 atoms, 16 k-points, further k-points of its own for the field's response): 6.9 min on 16 vCPUs (Intel Xeon).", "pydefect, finite-size charge corrections, 13 runs: 3 to 18 s each on 4 vCPUs (AMD EPYC), summing to 94 s.", "Its runs, timed or not, include those on the perfect crystal, and any on an element, but not those behind its hull of competing phases."]}}